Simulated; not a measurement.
{"formula": "Nb8C3N2", "space_group": "C2/m", "property": "optical response and colour of a metal", "method": {"name": "r²SCAN", "program": "dft", "known_error": "In our tests on 21 metals, its reflectance near 633 nm missed the measured one by 4 percentage points in the median, but by 19 to 28 in copper, TiN and AuAl₂, and in an earlier test by 38 in VN."}, "notes": ["The spectrum is that of independent particles, without local fields or spin–orbit coupling. The free electrons' damping isn't calculated, but taken as 0.1 eV. The transitions between bands are smeared by 0.1 eV, and their lifetimes, which would smooth peaks and dips, are left out.", "A reflectance is a flat surface's at normal incidence, and the colour is that of its mirror reflection in daylight. They and ε are means over polarisations. The film is free-standing and has that mean ε, and the sunlight is AM1.5G. The sphere is far smaller than the wavelength, and a value for a range is a mean over photon energy.", "The lowest plasmon is taken as the first energy at which ε₁ rises through zero with an ε₂ under 2, or under 5 if that zero is sharp. The strongest peak of energy loss can lie far higher. Over 8 eV ε₁ often grazes zero, so the plasmon can be many eV wide, and another zero could have counted. Its energy hasn't been tested against measurement."], "values": {"unscreened_plasma_energy_of_free_electrons_eV": 3.57, "least_unscreened_plasma_energy_over_polarisations_eV": 3.25, "polarisation_of_plasmon_and_onset": "in the direction in which the crystal conducts best", "lowest_plasmon_eV": 20.98, "interband_onset_eV": null, "reflectance_percent": {"450 nm": 51, "550 nm": 52, "633 nm": 52, "650 nm": 52}, "permittivity_at_633_nm": {"ε1": 4.7, "ε2": 22}, "interband_ε2": {"0.5 eV": 65, "0.75 eV": 48, "1 eV": 37, "1.25 eV": 33, "1.5 eV": 27, "2 eV": 22, "3 eV": 18, "5 eV": 12}, "colour_CIELAB": {"L*": 77, "a*": -1, "b*": 1, "C*": 2}, "sunlight_absorbed_by_an_opaque_piece_percent": 43, "daylight_through_a_10_nm_film_percent": 21, "width_of_hyperbolic_range_eV": 0.0, "absorption_of_a_small_sphere_in_water_um2_per_um3": {"400 to 700 nm": 12, "700 to 1350 nm": 4.7}, "mean_interband_ε2_from_800_to_2500_nm": 40}, "structure": {"cell": {"a": 10.001, "b": 6.207, "c": 5.451, "beta": 90.46}, "sites": [["Nb", "4i", 0.1255, 0, 0.3294], ["Nb", "4i", 0.3714, 0, 0.6545], ["Nb", "8j", 0.1251, 0.2458, 0.8377], ["C", "2a", 0, 0, 0], ["C", "4h", 0, 0.2493, 0.5], ["N", "4i", 0.2656, 0, 0.9974]], "relaxed_in": "r²SCAN", "starting_structure": "a calculated one from the Alexandria database"}, "ground_state": {"method": "r²SCAN", "program": "dft", "energy_above_hull_meV_per_atom": 52, "magnetic_order": "none"}, "notes_on_the_results": {"notes": ["The free electrons' plasma energy is 3.57 eV (3.7 at 25° from a, 3.7 along b and 3.3 at 24° from c). The plasmon is given for light polarised in the direction in which the crystal conducts best. That polarisation's ε₁ first rises through zero at 1.22 eV, but with an ε₂ of 33 that is too damped to count as a plasmon. The lowest zero that is sharp, or has little loss, is the plasmon at 20.98 eV.", "For light polarised in the direction in which the crystal conducts best, the ε₂ of the transitions between bands is already over 1 at 0.3 eV, the lowest energy that is looked at, so no onset is given. A clear window, in which it stays under 1 just above the plasmon, is looked for only where the plasmon lies under 5 eV.", "The absorption of a small sphere of it in water has no strong, clear peak between 0.5 and 5 eV, but rises to 43 μm² per μm³ by 5 eV. The sphere's plasmon needs ε₁ near −3.5 and a small ε₂.", "From 0.62 eV to 1.67 eV, ε₁ is negative for one polarisation and positive for another, and that is the widest of several such stretches. But to count as hyperbolic it has to be larger in size than ε₂ in both, and no such range is 0.05 eV wide. Within that stretch it comes nearest at 0.76 eV, where ε is −14 + 55i at 39° from a and 9.0 + 50i at 39° from c."]}, "run_times": {"this_property": ["r²SCAN single point with independent-particle optics (13 atoms, 360 k-points, 180-point k-mesh for the optics, 159 bands, k·p interpolation between the k-points): 52 s on 16 vCPUs (Intel Xeon)."]}}